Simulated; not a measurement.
{"formula": "Zr3TiO8", "space_group": "I-42m", "property": "electric field gradients and quadrupole couplings", "method": {"name": "r²SCAN", "program": "dft", "known_error": "In our tests on 74 crystals, 83 quadrupole couplings of various elements lay typically 10% from the measured ones, and within 25% four times in five, though small ones can be far off."}, "notes": ["The gradients are for atoms at rest. Vzz is the tensor's principal value of largest size. A coupling is the size of eQVzz/h, for the isotope's tabulated quadrupole moment Q (Stone, IAEA, INDC(NDS)-0833, 2021). A site's number counts its element's sites in the structure's order.", "The remaining notes are on the crystal's structure and ground state.", "In a wide-gap oxide of Ti, V, Nb, Ta, Mo or W, the gap in r²SCAN is typically 0 to 15% below the measured edge of absorption, by our tests."], "caution": "Some of these results are doubtful; see the notes after them.", "structure": {"cell": {"a": 5.041, "c": 10.462}, "sites": [["Zr", "2a", 0, 0, 0], ["Zr", "4d", 0, 0.5, 0.25], ["Ti", "2b", 0, 0, 0.5], ["O", "8i", 0.2073, 0.2073, 0.1572], ["O", "8i", 0.2222, 0.2222, 0.4085]], "relaxed_in": "r²SCAN", "starting_structure": "a calculated one from the Materials Project"}, "values": {"sites": {"Zr1": {"Vzz_1e21_V_per_m2": -4.07, "asymmetry": 0.0, "isotope": "91Zr", "quadrupole_coupling_size_MHz": 17.3, "highest_NQR_line_MHz": 5.19}, "Zr2": {"Vzz_1e21_V_per_m2": 8.69, "asymmetry": 0.0, "isotope": "91Zr", "quadrupole_coupling_size_MHz": 37.0, "highest_NQR_line_MHz": 11.1}, "Ti": {"Vzz_1e21_V_per_m2": 4.6, "asymmetry": 0.0, "Vzz_axis": "along c", "isotope": "49Ti", "quadrupole_coupling_size_MHz": 27.5, "highest_NQR_line_MHz": 5.88}, "O1": {"Vzz_1e21_V_per_m2": -1.54, "asymmetry": 0.88, "isotope": "17O", "quadrupole_coupling_size_MHz": 0.955, "highest_NQR_line_MHz": 0.258}, "O2": {"Vzz_1e21_V_per_m2": -0.77, "asymmetry": 0.92, "isotope": "17O", "quadrupole_coupling_size_MHz": 0.479, "highest_NQR_line_MHz": 0.128}}}, "ground_state": {"method": "r²SCAN", "program": "dft", "energy_above_hull_meV_per_atom": 22, "magnetic_order": "none"}, "notes_on_the_results": {"notes": ["Where the asymmetry is near 1, Vzz's sign and axis say little."]}, "run_times": {"this_property": ["r²SCAN single point with electric field gradients (12 atoms, 288 k-points): 10 s on 4 vCPUs (AMD EPYC)."]}}